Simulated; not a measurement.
{"film": "amorphous InGaZnO₄", "defect": "one added H", "series": "Added H atoms in amorphous InGaZnO₄, from site to site", "method": "Plane-wave PAW DFT in our DFT code, at the one k-point (¼, ¼, ¼) and at the film's own fixed lattice. r²SCAN found the structures, with the middle of a smooth cutoff at 330 eV in the searches and then at 540 eV. HSE06, DD-PBE0 and HISS are single points at those structures, at 510 eV. DD-PBE0 has 1/ε∞ = 0.276 of exact exchange, by the film's calculated ε∞, and HISS is a double range-separated hybrid. An even number of electrons was relaxed without spin, and then tested for a lower magnetic state in r²SCAN, but in the hybrids only at saddles with a narrow gap. \"HSE06, relaxed\" is no single point, but has each structure converged again in HSE06. At each charge DFT relaxed starting structures about the site, and for a full shell that stayed there a learned potential proposed more. The lowest form at the site was taken, which needn't be the lowest in the cell. Where hops were searched, it then settled, step by step, into any lower minimum that it reaches with its electrons kept, either over less than 0.2 eV or, if that minimum is no hop away, by a way no higher than its lowest hop. Values are for the settled form unless they say otherwise. H was searched throughout one sphere, of radius 3.5 Å about an O, so its forms lie at different places. At +1 it's a hydroxyl. At −1 it was searched as H⁻ on metal, and separately as a hydroxyl beside two electrons that metals trap within 4.2 Å of the H, and a level takes the lower of those in each method unless it says otherwise. That second search mostly began by drawing two metals together as the O between them made way. It had no learned potential, hops or settling, so how fast its form arises is unknown, and charge 0 wasn't started from it. A hop moves an O or H by over 1.5 Å to another site, or changes what an H is bonded to. It keeps any trapped electrons at every minimum and saddle on its way, and in r²SCAN has a barrier back of at least 0.15 eV. Its barrier is r²SCAN's highest saddle over the start, with no zero-point energy or correction for images. Where it has several, those within 0.1 eV of that one were tested too, and some lower ones, as where its prefactor is large. Its rate adds the waiting time over any of them that lengthens the wait by a quarter or more in some method. An untested one may still be the slowest. A rate is along that one way, and counts no time in any minimum but the start. A hop's end may fall further. A single hop may be undone, so these aren't the activation energies of diffusion. Climbing-image nudged elastic bands (NEBs) ran towards the likeliest neighbouring minima. A saddle was sought at each hump, and any that converged was relaxed down both sides, until saddles, or NEBs with no hump, joined the two ends, or a few rounds had run. The lowest hops found are given, with each sort of end in turn. Rates are from harmonic transition-state theory with quantum modes and no thermal expansion, times Skodje and Truhlar's tunnelling factor for a parabolic barrier. A prefactor is one saddle's rate divided by exp(−barrier/kT), so it includes the zero-point energy, which the barrier leaves out. Every method's rate has r²SCAN's prefactor, in which any other mode within 15 cm⁻¹ of zero counts as 15. The modes are the whole cell's, at the lower cutoff. Structures and charges are r²SCAN's. In, Ga and Zn count as bonded to O within 2.65, 2.35 and 2.5 Å, and to H within 2.45, 2.2 and 2.25. A bond to O is broken or made if it passes that by 0.15 Å on both sides. Coordinates are in Å from the O, the vacant site, the H or the middle of two H.", "film's_making": "The film is modelled by 8 cubic, periodic and stoichiometric cells of 168 atoms, with no surface and no hydrogen of their own. A learned potential cooled each from a melt, at 10 K/ps from 1,900 to 700 K, at no pressure. r²SCAN relaxed the cells to zero pressure, though a cube keeps a shear stress of about 1 GPa, and aged them: it put a vacancy (neutral, and +2) or a proton at each O, or a hydride beside each metal atom, relaxed, undid that and relaxed again, and kept any form that was over 0.04 eV lower with no O–O or metal–metal bond. A wider search can still find lower ones. A sputtered or ALD film isn't made so, and its structure may differ.", "known_errors": "At 34 sites r²SCAN's search was repeated with twice the effort and another seed. Of their 50 lowest barriers, 37 stayed within 0.05 eV. The rest moved by a median of 24%, and three several-fold, mostly as the defect began in another form. At the full cutoff and with opposite finite differences, 12 hops' r²SCAN prefactors moved by 0.08 of a decade (root mean square; 20%), but the harmonic approximation itself wasn't tested. Converged again in cells eight times as large, in r²SCAN at the lower cutoff, 61 barriers moved by 0.10 eV (root mean square; 12% of their mean), and most where the defect rearranges the film widely. Nine more had saddles whose filled level lay over r²SCAN's conduction edge or within 0.3 eV of it, and at least four of those ionised. Even with their electrons kept at the defect, the nine fell by 25% on average (17% in HSE06 at those structures), and two by over 75%. At the same structures, 31 r²SCAN barriers differed in VASP by 0.05 eV (root mean square; 6%). Against the RPA at the same structures, 36 barriers of defects with H were on average 12% lower in r²SCAN, and 7 to 8% in HSE06 and DD-PBE0, while HISS's scattered by 12%. For 24 of bare vacancies, the root mean square difference was 5% in HSE06 and DD-PBE0, 10% in r²SCAN and 14% in HISS. ", "lab_check": "We found no measurement of single hops in a film, or of H⁻'s, so only H⁺'s long-range diffusion was tested. For H⁺ in crystalline In₂O₃, HSE06's diffusivity at 450 °C was 6 times the measured one, within our bar of 30 times, but its activation energy was 44% (0.21 eV) too high, which misses our bar of 25%. In amorphous InGaZnO₄, HSE06's diffusivity (a geometric mean of eight cells) was off from four measured ones by a factor of 12 (from the logarithms' root mean square), within the bar of 30, being about 12 times too low at 100 °C and 19 times too high at 400. Its activation energy was 54% (0.44 eV) over the slope through those four, which misses the bar of 25%, and the other methods' were 46 to 68% over. The search was widened after the first comparison, in which HSE06 had a factor of 14 and 61%. The four are from one study, by way of a later paper's figure, of films rich in H whose ratio we took to be 1:1:1, and don't lie on one line: deuterium's slope up to 200 °C is 0.89 eV, and H's from 300 °C is 1.29. In crystalline ZnO, where we set no bar as measured slopes disagree, HSE06's diffusivity at 300 °C was about 85 times two measured ones, which traps may lower. Models of films' anneals and transistors' drift that were built on like calculations have missed their tests against measurements.", "cell": {"atoms": "In24 Ga24 Zn24 O96", "side_Å": 12.92, "film's_density_g/cm³": 5.84}, "site": "cell 8, site 155, an O that was chosen at random, apart from its cell's others", "charges": [{"charge": "+1", "start": {"hydrogen_is": "a hydroxyl", "hydrogen": [{"nearest_O_Å": 1.001, "next_O_Å": 1.67, "between_those_O_Å": 2.61, "nearest_O's_metals": "In at 2.09 Å (5 O), Zn at 2.09 Å (4 O), In at 2.27 Å (6 O)", "Bader_charge_e": 0.62}]}, "search": "27 relaxations at neighbouring places, 69 NEBs and 83 saddles", "hops": [{"hop": "the proton moves to another O", "saddles_on_the_way": 2, "H_moves_Å": [1.38], "film's_change": {"furthest_move": "Zn by 1.33 Å", "move_over_0.5_Å": "1 Zn and 1 O", "bonds_broken": "1 Zn–O", "bonds_made": "3 Zn–O"}, "saddle": {"its_unstable_mode_moves_most": "H", "hydrogen": [{"nearest_O_Å": 1.234, "next_O_Å": 1.25, "between_those_O_Å": 2.48, "nearest_O's_metals": "Ga at 1.85 Å (4 O), In at 2.06 Å (5 O)", "Bader_charge_e": 0.62}], "atoms_within_3.5_Å_of_the_moving_H_xyz": "H 0.00 0.00 0.00; O 0.40 0.88 0.77; O -0.37 -0.87 -0.81; O -2.24 0.81 0.24; Ga -0.99 2.09 0.78; Zn 1.36 -1.51 -1.50; In 0.72 -0.16 2.52; O -0.84 -1.54 2.00; In -1.69 0.09 -2.11; In -0.94 -2.82 0.13; O 1.31 -2.98 -0.22; O -0.11 1.16 -3.08; In -2.76 -0.55 1.80", "imaginary_wavenumber_cm⁻¹": 960}, "end": {"hydrogen_is": "a hydroxyl", "hydrogen": [{"nearest_O_Å": 0.997, "next_O_Å": 1.87, "between_those_O_Å": 2.86, "nearest_O's_metals": "Ga at 1.89 Å (4 O), In at 2.11 Å (5 O)", "Bader_charge_e": 0.62}]}, "end_over_the_start_eV": {"r²SCAN": 0.32, "HSE06": 0.41, "DD-PBE0": 0.4, "HISS": 0.4, "HSE06, relaxed": 0.41}, "barrier_eV": {"r²SCAN": 0.48, "HSE06": 0.59, "DD-PBE0": 0.6, "HISS": 0.65, "HSE06, relaxed": 0.6}, "barrier's_range_across_methods": {"eV": 0.18, "percent_of_their_mean": 30}, "zero-point_change_eV": -0.09, "other_saddles_that_slow_it": [{"over_r²SCAN's_highest_eV": {"r²SCAN": -0.07, "HSE06": -0.15, "DD-PBE0": -0.16, "HISS": -0.21}, "imaginary_wavenumber_cm⁻¹": 76, "zero-point_change_eV": 0.0, "prefactor_THz": {"100 °C": 3.4, "250 °C": 3.7, "400 °C": 3.8}}], "rates": {"100 °C": {"prefactor_THz": 27.0, "log10_of_the_rate_per_second": {"r²SCAN": 6.7, "HSE06": 5.4, "DD-PBE0": 5.3, "HISS": 4.6, "HSE06, relaxed": 5.4}, "range_in_decades": 2.1, "H's_rate_over_D's": 2.3}, "250 °C": {"prefactor_THz": 10.0, "log10_of_the_rate_per_second": {"r²SCAN": 8.2, "HSE06": 7.2, "DD-PBE0": 7.2, "HISS": 6.7, "HSE06, relaxed": 7.2}, "range_in_decades": 1.5, "H's_rate_over_D's": 2.0}, "400 °C": {"prefactor_THz": 6.1, "log10_of_the_rate_per_second": {"r²SCAN": 9.0, "HSE06": 8.3, "DD-PBE0": 8.3, "HISS": 7.9, "HSE06, relaxed": 8.3}, "range_in_decades": 1.2, "H's_rate_over_D's": 1.7}}, "notes": ["Its rates, and H's over D's (in r²SCAN), count the other saddle given too, while the barrier and the prefactor beside them are those of r²SCAN's highest alone. A height over it is from single points at both saddles, as the search left them, with spin tested only at a narrow gap. Relaxed HSE06 takes HSE06's."]}, {"hop": "the proton moves to another O", "saddles_on_the_way": 2, "H_moves_Å": [3.14], "film's_change": {"furthest_move": "O by 0.38 Å", "bonds_broken": "1 Zn–O", "bonds_made": "1 Zn–O"}, "saddle": {"its_unstable_mode_moves_most": "H", "hydrogen": [{"nearest_O_Å": 1.138, "next_O_Å": 1.32, "between_those_O_Å": 2.46, "nearest_O's_metals": "Ga at 1.90 Å (4 O), Zn at 2.12 Å (4 O), In at 2.23 Å (6 O)", "Bader_charge_e": 0.61}], "atoms_within_3.5_Å_of_the_moving_H_xyz": "H 0.00 0.00 0.00; O 0.29 -0.06 1.10; O -0.52 0.08 -1.21; Zn -1.60 0.88 1.14; In 1.03 -1.21 -1.77; Ga 1.61 1.20 1.61; O 1.50 2.28 0.15; O 2.01 -2.17 -0.31; In -2.62 -0.86 -1.24; In -0.30 -1.67 2.54; Zn -0.27 3.07 -0.42; O -3.12 -0.31 0.75; O -1.99 2.55 0.32; O -1.42 0.27 3.02; O -1.46 -2.58 -1.63; Zn 2.62 1.77 -1.38", "imaginary_wavenumber_cm⁻¹": 565}, "end": {"hydrogen_is": "a hydroxyl", "hydrogen": [{"nearest_O_Å": 0.969, "next_O_Å": 2.26, "between_those_O_Å": 3.21, "nearest_O's_metals": "In at 2.11 Å (5 O), In at 2.26 Å (6 O), In at 2.46 Å (6 O)", "Bader_charge_e": 0.57}]}, "end_over_the_start_eV": {"r²SCAN": 0.55, "HSE06": 0.56, "DD-PBE0": 0.55, "HISS": 0.49, "HSE06, relaxed": 0.55}, "barrier_eV": {"r²SCAN": 0.91, "HSE06": 0.92, "DD-PBE0": 0.93, "HISS": 0.93, "HSE06, relaxed": 0.93}, "barrier's_range_across_methods": {"eV": 0.02, "percent_of_their_mean": 2}, "zero-point_change_eV": -0.09, "rates": {"100 °C": {"prefactor_THz": 110.0, "log10_of_the_rate_per_second": {"r²SCAN": 1.7, "HSE06": 1.5, "DD-PBE0": 1.5, "HISS": 1.4, "HSE06, relaxed": 1.5}, "range_in_decades": 0.3, "H's_rate_over_D's": 3.1}, "250 °C": {"prefactor_THz": 46.0, "log10_of_the_rate_per_second": {"r²SCAN": 4.9, "HSE06": 4.8, "DD-PBE0": 4.7, "HISS": 4.7, "HSE06, relaxed": 4.7}, "range_in_decades": 0.2, "H's_rate_over_D's": 2.3}, "400 °C": {"prefactor_THz": 30.0, "log10_of_the_rate_per_second": {"r²SCAN": 6.7, "HSE06": 6.6, "DD-PBE0": 6.5, "HISS": 6.5, "HSE06, relaxed": 6.5}, "range_in_decades": 0.2, "H's_rate_over_D's": 1.9}}}, {"hop": "the proton moves to another O", "saddles_on_the_way": 2, "at_the_highest": "H turns on its O", "H_moves_Å": [3.29], "film's_change": {"furthest_move": "O by 0.57 Å", "move_over_0.5_Å": "1 O", "bonds_made": "2 Zn–O"}, "saddle": {"its_unstable_mode_moves_most": "H", "hydrogen": [{"nearest_O_Å": 0.979, "next_O_Å": 2.16, "between_those_O_Å": 3.05, "nearest_O's_metals": "In at 2.06 Å (4 O), In at 2.19 Å (6 O), Zn at 2.49 Å (4 O)", "Bader_charge_e": 0.58}], "atoms_within_3.5_Å_of_the_moving_H_xyz": "H 0.00 0.00 0.00; O 0.91 0.34 0.13; O -1.95 0.17 -0.92; O -0.10 -2.17 -0.18; In 0.40 1.89 -1.14; In 0.98 -1.28 1.60; O -1.11 -0.68 1.92; Zn 0.38 -1.64 -1.92; O 0.28 0.41 -2.69; In -2.30 -1.60 0.04; O 0.03 2.51 1.89; O -1.24 2.99 -0.66; Ga -1.65 0.15 -2.86; Zn 3.37 0.06 -0.15", "imaginary_wavenumber_cm⁻¹": 165}, "end": {"hydrogen_is": "a hydroxyl", "hydrogen": [{"nearest_O_Å": 0.993, "next_O_Å": 1.77, "between_those_O_Å": 2.67, "nearest_O's_metals": "Ga at 1.89 Å (4 O), Zn at 2.29 Å (4 O), In at 2.37 Å (6 O)", "Bader_charge_e": 0.59}]}, "end_over_the_start_eV": {"r²SCAN": 0.65, "HSE06": 0.73, "DD-PBE0": 0.74, "HISS": 0.8, "HSE06, relaxed": 0.72}, "barrier_eV": {"r²SCAN": 1.04, "HSE06": 1.03, "DD-PBE0": 1.02, "HISS": 1.01, "HSE06, relaxed": 1.03}, "barrier's_range_across_methods": {"eV": 0.03, "percent_of_their_mean": 3}, "zero-point_change_eV": -0.01, "rates": {"100 °C": {"prefactor_THz": 22.0, "log10_of_the_rate_per_second": {"r²SCAN": -0.7, "HSE06": -0.6, "DD-PBE0": -0.5, "HISS": -0.3, "HSE06, relaxed": -0.6}, "range_in_decades": 0.4, "H's_rate_over_D's": 1.0}, "250 °C": {"prefactor_THz": 26.0, "log10_of_the_rate_per_second": {"r²SCAN": 3.4, "HSE06": 3.5, "DD-PBE0": 3.5, "HISS": 3.7, "HSE06, relaxed": 3.5}, "range_in_decades": 0.3, "H's_rate_over_D's": 1.0}, "400 °C": {"prefactor_THz": 29.0, "log10_of_the_rate_per_second": {"r²SCAN": 5.7, "HSE06": 5.7, "DD-PBE0": 5.8, "HISS": 5.9, "HSE06, relaxed": 5.7}, "range_in_decades": 0.2, "H's_rate_over_D's": 1.0}}}], "notes": ["It also shifts to and from a neighbouring place, over less than 0.2 eV and with too low a barrier back to count as a hop."]}, {"charge": "−1", "start": {"hydrogen_is": "H on metal", "hydrogen": [{"nearest_O_Å": 2.373, "its_metals": "Zn at 1.75 Å (4 O), In at 1.85 Å (4 O)", "Bader_charge_e": -0.45}]}, "search": "22 relaxations at neighbouring places, 16 NEBs and 21 saddles", "ionising": "It can give electrons to the conduction band, as it becomes a hydroxyl. In r²SCAN the lowest such way found has its top 1.46 eV over the start. That is only an upper bound, and has no rate, since the band lies well over its true edge at this k-point.", "hops": [{"hop": "H moves among the metals", "saddles_on_the_way": 1, "H_moves_Å": [2.94], "film's_change": {"furthest_move": "O by 0.90 Å", "move_over_0.5_Å": "2 O", "bonds_broken": "1 In–O and 2 Zn–O", "bonds_made": "1 In–O"}, "saddle": {"its_unstable_mode_moves_most": "H", "hydrogen": [{"nearest_O_Å": 2.306, "its_metals": "Zn at 1.86 Å (4 O), In at 2.00 Å (4 O), Ga at 2.12 Å (4 O)", "Bader_charge_e": -0.48}], "atoms_within_3.5_Å_of_the_moving_H_xyz": "H 0.00 0.00 0.00; Zn 0.64 1.35 -1.11; In -0.85 -1.13 -1.41; Ga 0.04 1.11 1.81; O -0.40 2.23 0.41; O 0.07 -2.55 -0.31; O 0.78 -0.29 -2.49; O -0.66 -0.35 2.74; O -2.64 -0.04 -1.06; O 1.76 0.58 2.21; O 2.53 1.59 -0.81; Zn 1.93 -2.77 -0.76", "imaginary_wavenumber_cm⁻¹": 65}, "end": {"hydrogen_is": "H on metal", "hydrogen": [{"nearest_O_Å": 2.448, "its_metals": "Zn at 1.65 Å (3 O), In at 1.87 Å (4 O)", "Bader_charge_e": -0.43}]}, "end_over_the_start_eV": {"r²SCAN": 0.65, "HSE06": 0.66, "DD-PBE0": 0.65, "HISS": 0.55, "HSE06, relaxed": 0.66}, "barrier_eV": {"r²SCAN": 0.81, "HSE06": 0.83, "DD-PBE0": 0.83, "HISS": 0.84}, "barrier's_range_across_methods": {"eV": 0.03, "percent_of_their_mean": 3}, "zero-point_change_eV": -0.02, "rates": {"100 °C": {"prefactor_THz": 11.0, "log10_of_the_rate_per_second": {"r²SCAN": 2.1, "HSE06": 1.9, "DD-PBE0": 1.8, "HISS": 1.7}, "range_in_decades": 0.4, "H's_rate_over_D's": 1.2}, "250 °C": {"prefactor_THz": 9.6, "log10_of_the_rate_per_second": {"r²SCAN": 5.2, "HSE06": 5.0, "DD-PBE0": 5.0, "HISS": 4.9}, "range_in_decades": 0.3, "H's_rate_over_D's": 1.1}, "400 °C": {"prefactor_THz": 9.0, "log10_of_the_rate_per_second": {"r²SCAN": 6.9, "HSE06": 6.8, "DD-PBE0": 6.7, "HISS": 6.7}, "range_in_decades": 0.2, "H's_rate_over_D's": 1.1}}, "notes": ["At the saddle, a run in relaxed HSE06 failed."]}, {"hop": "H moves among the metals", "saddles_on_the_way": 1, "at_the_highest": "a rearrangement on the way", "H_moves_Å": [3.03], "film's_change": {"furthest_move": "O by 1.87 Å", "move_over_0.5_Å": "3 O", "bonds_broken": "1 In–O and 2 Zn–O", "bonds_made": "2 Zn–O"}, "saddle": {"its_unstable_mode_moves_most": "O", "hydrogen": [{"nearest_O_Å": 2.364, "its_metals": "Zn at 1.64 Å (4 O), Zn at 1.81 Å (4 O)", "Bader_charge_e": -0.43}], "moving_O's_metals": "Ga at 1.81 Å (4 O), In at 2.06 Å (6 O)", "atoms_within_3.5_Å_of_the_moving_O_xyz": "O 0.00 0.00 0.00; Ga 0.78 1.61 0.22; In -1.20 -1.24 1.11; In 2.11 -0.84 1.53; O 0.71 -2.37 1.21; O 2.51 1.02 0.67; O -2.34 0.66 1.44; H -1.41 2.46 -0.15; Zn -2.45 1.30 -0.64; O 0.95 -1.95 -1.93; In -0.15 -0.62 -2.92; O 0.67 2.70 -1.25; O 0.25 2.54 1.76; O -1.76 0.64 -2.66; O -1.64 -2.96 -0.28; Zn -1.39 1.84 2.56", "imaginary_wavenumber_cm⁻¹": 115}, "end": {"hydrogen_is": "H on metal", "hydrogen": [{"nearest_O_Å": 2.344, "its_metals": "Zn at 1.68 Å (5 O), Zn at 1.85 Å (4 O)", "Bader_charge_e": -0.44}]}, "end_over_the_start_eV": {"r²SCAN": 0.77, "HSE06": 0.77, "DD-PBE0": 0.77, "HISS": 0.77, "HSE06, relaxed": 0.76}, "barrier_eV": {"r²SCAN": 0.93, "HSE06": 0.94, "DD-PBE0": 0.94, "HISS": 0.93, "HSE06, relaxed": 0.93}, "barrier's_range_across_methods": {"eV": 0.01, "percent_of_their_mean": 1}, "zero-point_change_eV": 0.03, "rates": {"100 °C": {"prefactor_THz": 3.0, "log10_of_the_rate_per_second": {"r²SCAN": -0.1, "HSE06": -0.2, "DD-PBE0": -0.2, "HISS": -0.1, "HSE06, relaxed": 0.0}, "range_in_decades": 0.2, "H's_rate_over_D's": 0.9}, "250 °C": {"prefactor_THz": 3.9, "log10_of_the_rate_per_second": {"r²SCAN": 3.6, "HSE06": 3.6, "DD-PBE0": 3.5, "HISS": 3.6, "HSE06, relaxed": 3.7}, "range_in_decades": 0.1, "H's_rate_over_D's": 1.0}, "400 °C": {"prefactor_THz": 4.4, "log10_of_the_rate_per_second": {"r²SCAN": 5.7, "HSE06": 5.6, "DD-PBE0": 5.6, "HISS": 5.7, "HSE06, relaxed": 5.7}, "range_in_decades": 0.1, "H's_rate_over_D's": 1.0}}}, {"hop": "H moves among the metals", "saddles_on_the_way": 2, "H_moves_Å": [3.4], "film's_change": {"furthest_move": "O by 1.86 Å", "move_over_0.5_Å": "1 O", "bonds_broken": "1 In–O and 2 Zn–O", "bonds_made": "1 In–O and 2 Zn–O"}, "saddle": {"its_unstable_mode_moves_most": "H", "hydrogen": [{"nearest_O_Å": 2.356, "its_metals": "In at 1.91 Å (5 O), In at 2.44 Å (5 O)", "Bader_charge_e": -0.47}], "atoms_within_3.5_Å_of_the_moving_H_xyz": "H 0.00 0.00 0.00; In -0.53 0.87 -1.62; O -1.16 2.05 0.09; O 1.57 -1.67 0.64; In 1.74 0.24 1.69; O 0.87 -0.64 -2.26; In 0.47 -2.32 -1.16; O 0.01 -0.47 2.71; Zn 0.77 2.74 0.11; O -1.19 -2.75 0.25; O 1.28 2.15 -1.87; In -1.28 1.70 2.29; O 2.58 1.77 0.49; O 0.71 2.23 2.27; In 0.33 -2.59 2.06; O -2.43 0.21 -2.34", "imaginary_wavenumber_cm⁻¹": 326}, "end": {"hydrogen_is": "H on metal", "hydrogen": [{"nearest_O_Å": 2.482, "its_metals": "In at 1.92 Å (5 O), In at 2.00 Å (6 O)", "Bader_charge_e": -0.47}]}, "end_over_the_start_eV": {"r²SCAN": 0.62, "HSE06": 0.64, "DD-PBE0": 0.65, "HISS": 0.7, "HSE06, relaxed": 0.64}, "barrier_eV": {"r²SCAN": 1.18, "HSE06": 1.15, "DD-PBE0": 1.16, "HISS": 1.18, "HSE06, relaxed": 1.14}, "barrier's_range_across_methods": {"eV": 0.04, "percent_of_their_mean": 4}, "zero-point_change_eV": -0.03, "rates": {"100 °C": {"prefactor_THz": 57.0, "log10_of_the_rate_per_second": {"r²SCAN": -2.2, "HSE06": -1.8, "DD-PBE0": -1.9, "HISS": -2.1, "HSE06, relaxed": -1.6}, "range_in_decades": 0.6, "H's_rate_over_D's": 1.7}, "250 °C": {"prefactor_THz": 49.0, "log10_of_the_rate_per_second": {"r²SCAN": 2.3, "HSE06": 2.6, "DD-PBE0": 2.6, "HISS": 2.3, "HSE06, relaxed": 2.7}, "range_in_decades": 0.4, "H's_rate_over_D's": 1.5}, "400 °C": {"prefactor_THz": 46.0, "log10_of_the_rate_per_second": {"r²SCAN": 4.8, "HSE06": 5.0, "DD-PBE0": 5.0, "HISS": 4.8, "HSE06, relaxed": 5.1}, "range_in_decades": 0.3, "H's_rate_over_D's": 1.4}}}]}], "note_on_the_runs": "A run of rough relaxations has up to four, with the time of all and the steps of the longest.", "run_times": ["rough r²SCAN relaxations of a search, in our DFT code, 14 runs (169 atoms): 122 to 404 s each on 8 vCPUs (AMD EPYC).", "rough r²SCAN bands, with their saddles and descents, in our DFT code, 85 runs (169 atoms): 167 to 1,940 s each on 8 vCPUs (AMD EPYC, Intel Xeon).", "r²SCAN saddle search and single point, in our DFT code, 7 runs (169 atoms): 279 to 531 s each on 8 vCPUs (AMD EPYC, Intel Xeon).", "single points in HSE06, DD-PBE0, HISS, with the search for lower states, in our DFT code, 10 runs (169 atoms): 39 to 80 s each on one H200.", "HSE06 saddle search and single point, in our DFT code, 5 runs (169 atoms): 27 to 28 s each on one H200.", "r²SCAN relaxation and single point, in our DFT code, 6 runs (169 atoms): 151 to 300 s each on 8 vCPUs (AMD EPYC).", "HSE06 relaxation and single point, in our DFT code, 5 runs (169 atoms): 21 to 30 s each on one H200.", "the whole cell's rough r²SCAN force constants, by finite differences, in our DFT code, 7 runs (169 atoms): 169 to 206 s each on one H200.", "single points in HSE06, DD-PBE0, HISS, with the search for lower states, in our DFT code, 2 runs (169 atoms): 44 s each on one H100.", "HSE06 relaxation and single point, in our DFT code (169 atoms): 31 s on one H100.", "the whole cell's rough r²SCAN force constants, by finite differences, in our DFT code, 2 runs (169 atoms): 221 to 255 s each on one H100.", "single points in r²SCAN, HSE06, DD-PBE0, HISS, with the search for lower states, in our DFT code, 2 runs (169 atoms): 52 to 57 s each on one H100."]}